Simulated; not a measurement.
{"formula": "Zn3(HPO4)(SeO3)2·H2O", "space_group": "P-1", "property": "surface energy and band edges", "of": {"face": "(0 1 1)", "termination": "ZnHSe, with O at 0.46 Å beneath it as cut"}, "method": {"name": "r²SCAN on a slab, with HSE06 for the band edges that are marked so", "program": "dft", "known_error": "In our tests on ten faces, ionisation energies were on average 0.4 eV off in HSE06 and 0.8 in r²SCAN, and up to 1.1 and 1.7 too low (MgO), and seven faces' affinities 0.3 and 0.4 eV off on average, and up to 0.9 and 1.2; the surface energy is untested."}, "notes": ["The cut breaks 8.3 Zn–O (2.08 to 2.10 Å) and 2.8 Se–O (1.70 Å) bonds per nm², besides 2.8 H···O (1.71 Å) hydrogen bonds, for the two new faces together.", "The slab is bare and stoichiometric. A learned potential (PET-OMat) chose its cut and starting positions, from which r²SCAN relaxed it, with its middle held. A reconstruction may have been missed.", "The remaining notes are on the crystal's structure and ground state.", "The gap in r²SCAN is typically 20 to 30% too narrow, by our tests."], "caution": "Some of these results are doubtful; see the notes after them.", "values": {"surface_energy_J_per_m2": 0.44, "ionisation_energy_eV": 6.86, "electron_affinity_eV": 2.05, "ionisation_energy_hse06_eV": 7.76, "electron_affinity_hse06_eV": 1.6, "gap_at_face_eV": 4.81, "tensile_surface_stress_averaged_over_directions_N_per_m": 0.5, "outer_atoms_move_out_from_slab_middle_A": {"H": -0.84, "Se": 0.2, "Zn": -0.74}}, "structure": {"cell": {"a": 7.856, "b": 8.049, "c": 8.827, "alpha": 66.28, "beta": 68.69, "gamma": 69.78}, "sites": [["Zn", "1a", 0, 0, 0], ["Zn", "1h", 0.5, 0.5, 0.5], ["Zn", "2i", 0.0296, 0.6649, 0.805], ["Zn", "2i", 0.1719, 0.3056, 0.5836], ["H", "2i", 0.1267, 0.9652, 0.3011], ["H", "2i", 0.1857, 0.0534, 0.4008], ["H", "2i", 0.414, 0.8911, 1.0254], ["P", "2i", 0.3165, 0.2451, 0.8868], ["Se", "2i", 0.214, 0.5683, 0.2175], ["Se", "2i", 0.3406, 0.8431, 0.6905], ["O", "2i", 0.0454, 0.44, 0.3299], ["O", "2i", 0.0604, 0.7769, 0.2354], ["O", "2i", 0.1442, 0.0793, 0.2995], ["O", "2i", 0.1452, 0.8217, 0.865], ["O", "2i", 0.1587, 0.3943, 0.9537], ["O", "2i", 0.264, 0.0571, 0.9588], ["O", "2i", 0.2729, 0.0568, 0.5511], ["O", "2i", 0.2959, 0.7026, 0.6145], ["O", "2i", 0.3098, 0.4908, 0.3855], ["O", "2i", 0.3632, 0.3063, 0.6898], ["O", "2i", 0.4927, 0.2319, 0.9386]], "relaxed_in": "r²SCAN", "starting_structure": "a measured one from the Crystallography Open Database", "slab": {"atoms": 120, "thickness_A": 19.1, "surface_cell": {"a": 7.86, "b": 9.25, "gamma": 92.6}}}, "ground_state": {"method": "r²SCAN", "program": "dft", "energy_above_hull_meV_per_atom": 0, "magnetic_order": "none"}, "notes_on_the_results": {"notes": ["Relaxing forms new H–O bonds of 0.96 Å.", "It moves H atoms by up to 1.7 Å, so the values are of a face that has rearranged, and may no longer end as it was cut."]}, "run_times": {"this_property": ["The learned potential PET-OMat, first guess at the structure, which DFT may not use (40 atoms): 20 s on 4 vCPUs (AMD EPYC).", "The learned potential PET-OMat, screening and relaxations of candidate slabs, 5 runs: from 11 s (at most 128 atoms) to 26 min (at most 128 atoms, 13 faces) on 16 vCPUs, summing to 49 min.", "r²SCAN relaxation in a fixed cell, 8 runs (cell with vacuum): from 25 s (80 atoms, 6 k-points, 7 steps) to 7.0 min (200 atoms, 4 k-points, 9 steps) on 16 vCPUs, summing to 30 min.", "r²SCAN single point, 14 runs: from 8 s (40 atoms, 36 k-points) to 4.7 min (200 atoms, 6 k-points, cell with vacuum) on 16 vCPUs, summing to 18 min.", "r²SCAN single point with band energies, 5 runs: from 9 s (40 atoms, 3×3×3 k-mesh, bands at 1 k-point) to 11 min (240 atoms, 6 k-points, bands at 14 k-points, cell with vacuum) on 16 vCPUs, summing to 24 min.", "r²SCAN single point with band energies (40 atoms, 12 k-points, bands at 1 k-point): 9 s on 4 vCPUs (AMD EPYC).", "HSE06 single point with band energies (40 atoms, 12 k-points, bands at 3 k-points): 49 s on 16 vCPUs (Intel Xeon).", "HSE06 single point, 3 runs (4 k-points, cell with vacuum): from 2.8 min (80 atoms) to 21 min (160 atoms) on 16 vCPUs, summing to 27 min.", "Together these used 40 vCPU-hours.", "These runs were for 4 cuts of its faces together."]}}